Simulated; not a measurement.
{"material": "amorphous Sb₃₈Te₄₆Se₁₆", "family": "selector and phase-change alloys", "design": {"base": "Te", "second": "Sb", "second_percent": 38, "third": "Se", "third_percent": 16, "fourth": null, "fourth_percent": 0}, "nominal_atomic_percent": {"Sb": 38.0, "Se": 16.0, "Te": 46.0}, "method": "One cell of this glass, which learned potentials quenched from the melt and DFT then relaxed. One cell's values scatter about the glass's. The melts were cooled under a load, which was chosen to bring six trial glasses near their measured densities. So fast a quench leaves more disorder than a real glass has, and the composition may really crystallise or unmix. The cells were relaxed in r²SCAN+rVV10 at one k-point, without spin, first by VASP and then more tightly by our DFT code, which moved this cell's atoms by up to 0.44 Å. The density, the neighbours, the spectrum and HSE06's levels are our DFT code's, of the cells as it left them. The moduli, the formation energy and any dielectric constant are VASP's, of the cells as VASP had left them. A cell counts as relaxed if no force is over 0.15 eV/Å. A learned potential proposes how the ions follow a strain or a field, and directions in which it slides are pinned. That can leave one cell's modulus a fifth too high. The moduli are Voigt's averages, an upper bound. Neighbours are counted within 0.4 Å of the sum of their covalent radii but not across four-membered rings, and their means are over the atoms. The mean bond length averages each kind of bond's median. The formation energy is from the elements' crystals and molecules, whose runs had their own cutoff and k-meshes, with no correction. The electrons' responses are plain r²SCAN's. The spectrum is our DFT code's, of independent electrons on a 2×2×2 mesh, with the empty bands raised by HSE06's shift. Tauc's line is fitted where α is 100,000 to 400,000 per cm. The index is at 1550 nm, from that spectrum alone. The index leaves out the defects' absorption, below the Tauc gap or under 0.25 eV in r²SCAN. From that cut up to the foot of the range of Tauc's fit, or to 0.2 eV above the cut if that is higher, ε₂ is capped by a curve of Tauc's form, (1 − cut/E)², which is scaled to meet the spectrum there, so that ε₂ falls to zero with no step. That shape is a choice. The cut, and the share of ε₂ that the cap keeps, are the whole glass's. A nearly gapless cell's index can be a fifth from the others'. In plain r²SCAN this cell's gap is 0.70 eV at Γ, but 0.60 eV on the spectrum's mesh, so a gap at Γ overstates its band gap.", "check_against_measurements": {"summary": "Against measurements on chalcogenide films and glasses, this method's mean error, and its root-mean-square error in a change, were: density 3% low and 4% (32 cases, and 1 with no value); Young's modulus 14% low and 20% (32 cases); index 7% high and 11% (18 cases); dielectric constant κ 4% high and 24% (8 cases, and 2 with no value); Tauc gap 22% low and 29% (27 cases). Over amorphous materials of all sorts, they were 1% high and 2% for 50 bond lengths, and 1% high and 13% for 53 coordination numbers. Between like materials the Tauc gap did no better than predicting no change. There were too few cases to judge dielectric constant κ. No formation energy or thermal conductivity was compared. The check didn't have the cap on the spectrum, or our DFT code's relaxation, spectra and levels, so the errors with those are untested.", "properties": {"density": {"bar": "met", "least_change_taken_as_resolved": "10%"}, "Young's modulus": {"bar": "missed, with an error in a change of 20%, against a bar of 13% and 44% for predicting no change", "least_change_taken_as_resolved": "22%"}, "refractive index": {"bar": "missed, with an error in a change of 11%, against a bar of 3.5% and 22% for predicting no change", "least_change_taken_as_resolved": "13%"}, "mean bond length": {"bar": "missed, with an error in a change of 2.7% among films, against a bar of 2% and 22% for predicting no change", "least_change_taken_as_resolved": "4%"}, "mean coordination number": {"bar": "missed, with an error in a change of 13% (15% among films), against a bar of 10% and 69% for predicting no change", "least_change_taken_as_resolved": "17%"}}, "failed": {"Tauc gap, between like materials": "an error in a change of 29%, against a bar of 9% and 24% for predicting no change"}}, "atoms_in_the_cell": {"Sb": 38, "Se": 16, "Te": 46}, "density_g_per_cm3": 5.716, "youngs_modulus_gpa": null, "mean_coordination": 2.62, "mean_bond_length_angstrom": 2.825, "formation_energy_ev_per_atom": -0.051, "refractive_index": 4.304, "tauc_gap_ev": 0.842, "bulk_modulus_gpa": null, "shear_modulus_gpa": null, "hse06_gap_between_levels_at_gamma_ev": 0.974, "failures": ["It gave no response to a field. The electrons didn't reach self-consistency."], "structure_from_the_learned_potential": {"cubic_cell_side_angstrom": 14.876, "positions_angstrom": {"Sb": [[8.22, 2.429, 14.284], [12.288, 8.276, 1.143], [5.023, 3.023, 1.134], [6.914, 14.31, 9.506], [2.872, 7.798, 11.418], [6.613, 3.042, 6.647], [11.418, 6.188, 13.074], [13.922, 10.314, 3.994], [3.757, 0.527, 12.456], [8.234, 8.139, 8.053], [3.789, 3.897, 10.345], [5.009, 6.169, 3.418], [0.995, 12.71, 6.225], [4.093, 6.219, 7.515], [12.877, 2.799, 2.455], [8.15, 0.96, 3.694], [14.098, 6.132, 4.231], [1.162, 14.778, 2.584], [3.367, 9.117, 0.58], [2.102, 11.663, 12.05], [13.138, 1.077, 6.027], [0.853, 4.372, 0.553], [2.762, 9.017, 5.131], [10.042, 11.651, 0.054], [9.262, 11.886, 7.219], [10.096, 14.355, 12.095], [13.118, 14.284, 14.866], [7.727, 11.728, 4.723], [0.772, 4.43, 10.525], [9.912, 2.208, 8.656], [1.363, 0.735, 8.983], [12.871, 13.205, 8.911], [6.196, 11.024, 12.819], [12.86, 10.883, 12.242], [7.462, 8.837, 1.16], [10.795, 5.873, 5.399], [4.311, 14.748, 5.434], [12.625, 6.831, 9.193]], "Se": [[11.806, 8.103, 11.313], [0.458, 3.594, 3.14], [8.38, 7.602, 4.793], [13.728, 6.941, 14.368], [10.14, 8.312, 14.479], [10.337, 9.575, 7.672], [6.5, 5.673, 6.418], [0.648, 13.067, 9.105], [7.213, 11.576, 0.329], [5.283, 2.605, 11.968], [7.412, 2.725, 9.127], [12.452, 7.904, 5.58], [1.765, 5.263, 12.723], [4.502, 8.781, 7.09], [10.069, 14.296, 14.809], [9.805, 14.531, 9.087]], "Te": [[12.974, 11.477, 0.712], [3.952, 14.052, 9.962], [0.934, 9.329, 13.115], [4.548, 3.234, 3.859], [13.154, 14.786, 2.964], [12.71, 4.526, 10.865], [8.034, 8.345, 10.962], [1.125, 0.867, 5.721], [13.431, 10.4, 9.503], [2.341, 6.229, 5.054], [3.928, 2.825, 7.65], [12.588, 13.005, 6.081], [1.113, 1.407, 11.775], [5.435, 8.315, 13.648], [7.133, 14.172, 12.331], [9.551, 13.373, 3.347], [1.189, 7.042, 9.209], [1.335, 12.004, 3.342], [3.96, 12.028, 14.217], [6.027, 0.288, 1.127], [3.811, 12.27, 6.647], [7.355, 5.199, 14.136], [0.341, 9.742, 6.557], [5.365, 6.195, 10.274], [1.048, 13.768, 14.758], [0.456, 8.457, 2.468], [3.753, 10.295, 10.237], [8.773, 5.671, 11.477], [5.195, 9.384, 2.891], [2.514, 2.061, 0.336], [13.362, 1.439, 8.879], [13.198, 4.367, 6.392], [7.0, 14.459, 6.183], [13.226, 13.758, 11.994], [9.92, 5.854, 8.354], [9.705, 2.631, 1.802], [9.875, 2.354, 5.667], [11.705, 5.735, 2.491], [7.081, 11.456, 8.964], [9.364, 9.537, 3.448], [4.384, 13.629, 2.775], [10.113, 2.571, 12.217], [7.718, 5.92, 2.042], [9.969, 11.339, 12.062], [13.379, 2.762, 14.567], [3.517, 6.08, 0.975]]}}, "structure_relaxed_by_dft": {"cubic_cell_side_angstrom": 15.061, "positions_angstrom": {"Sb": [[8.407, 2.268, 14.428], [12.52, 8.501, 1.372], [4.915, 2.862, 0.98], [6.886, 14.483, 9.53], [2.792, 7.775, 11.579], [6.685, 3.163, 6.695], [11.763, 6.306, 13.472], [14.167, 10.474, 4.209], [3.849, 0.584, 12.724], [8.088, 8.041, 8.793], [3.829, 3.886, 10.484], [5.0, 6.185, 3.339], [1.045, 12.968, 6.396], [4.226, 6.366, 7.566], [12.974, 2.937, 2.518], [8.325, 0.988, 3.764], [14.093, 6.231, 4.595], [1.012, 15.027, 2.795], [3.335, 9.255, 0.585], [2.208, 11.733, 12.167], [13.461, 1.116, 6.105], [0.77, 4.485, 0.54], [2.891, 9.118, 5.114], [10.059, 11.76, 14.7], [9.413, 11.827, 7.354], [10.188, 14.626, 11.923], [13.051, 14.566, 14.846], [7.858, 11.976, 4.824], [0.734, 4.557, 10.485], [10.067, 2.189, 8.526], [1.442, 0.607, 9.218], [13.023, 13.365, 9.047], [6.056, 10.911, 12.724], [13.032, 10.946, 12.281], [7.554, 8.89, 1.01], [10.607, 6.423, 5.435], [4.484, 14.941, 5.478], [12.587, 6.85, 9.456]], "Se": [[11.957, 8.131, 11.621], [0.326, 3.876, 3.125], [8.495, 7.859, 4.673], [13.963, 7.114, 14.81], [10.468, 8.372, 14.752], [10.129, 9.402, 7.99], [6.593, 5.754, 6.412], [0.606, 13.156, 9.275], [7.506, 11.648, 0.052], [5.386, 2.596, 12.082], [7.61, 2.814, 9.103], [12.492, 8.137, 5.848], [1.742, 5.262, 12.737], [4.67, 8.902, 7.059], [10.202, 14.409, 14.753], [9.862, 14.734, 9.048]], "Te": [[13.799, 11.927, 0.635], [4.06, 14.074, 10.379], [0.912, 9.465, 13.22], [4.58, 3.308, 3.696], [13.219, 0.098, 2.957], [12.957, 4.558, 11.102], [8.175, 8.361, 11.656], [1.249, 0.873, 5.784], [13.459, 10.489, 9.533], [2.551, 6.318, 5.035], [4.072, 2.9, 7.742], [12.847, 13.227, 6.205], [1.239, 1.426, 11.941], [5.323, 8.363, 13.8], [7.395, 14.37, 12.309], [9.632, 13.56, 3.27], [1.182, 7.154, 9.27], [1.282, 12.256, 3.529], [4.05, 12.087, 14.374], [6.048, 0.245, 1.203], [3.877, 12.595, 6.83], [7.217, 5.048, 14.326], [0.556, 9.892, 6.668], [5.341, 6.235, 10.439], [0.856, 13.712, 0.078], [0.472, 8.642, 2.642], [3.912, 10.295, 10.415], [8.859, 5.652, 11.975], [5.316, 9.525, 2.721], [2.301, 2.055, 0.303], [13.693, 1.422, 8.977], [13.436, 4.361, 6.589], [7.237, 14.557, 6.182], [13.81, 13.698, 12.148], [9.893, 5.842, 8.903], [9.846, 2.678, 1.736], [10.148, 2.375, 5.595], [11.766, 6.034, 2.768], [7.101, 11.674, 8.957], [9.427, 9.75, 3.218], [4.363, 13.81, 2.826], [10.282, 2.615, 12.411], [7.852, 5.959, 1.818], [10.174, 11.548, 11.887], [13.44, 3.003, 14.816], [3.5, 6.191, 0.937]]}}, "structure_as_vasp_had_left_it": {"cubic_cell_side_angstrom": 15.051, "positions_angstrom": {"Sb": [[8.404, 2.237, 14.362], [12.529, 8.503, 1.386], [4.933, 2.825, 0.97], [6.894, 14.472, 9.549], [2.844, 7.76, 11.584], [6.726, 3.149, 6.677], [11.727, 6.308, 13.499], [14.079, 10.433, 4.297], [3.878, 0.55, 12.682], [8.188, 8.093, 8.69], [3.828, 3.884, 10.444], [4.972, 6.169, 3.32], [1.017, 12.949, 6.364], [4.273, 6.365, 7.574], [12.941, 2.921, 2.417], [8.344, 0.981, 3.766], [14.204, 6.175, 4.423], [0.982, 15.006, 2.811], [3.265, 9.24, 0.587], [2.15, 11.68, 12.16], [13.487, 1.413, 6.133], [0.797, 4.454, 0.449], [2.877, 9.1, 5.113], [9.97, 11.816, 14.83], [9.393, 11.888, 7.304], [10.174, 14.569, 11.983], [13.003, 14.603, 14.915], [7.845, 11.936, 4.768], [0.754, 4.525, 10.494], [10.081, 2.188, 8.598], [1.513, 0.58, 9.187], [13.048, 13.323, 8.911], [6.06, 10.995, 12.775], [12.953, 11.067, 12.319], [7.51, 8.871, 1.037], [10.665, 6.379, 5.437], [4.471, 14.924, 5.459], [12.658, 6.962, 9.538]], "Se": [[11.94, 8.19, 11.698], [0.333, 3.84, 3.054], [8.555, 7.841, 4.722], [13.956, 7.061, 14.832], [10.458, 8.408, 14.778], [10.227, 9.506, 7.99], [6.613, 5.745, 6.372], [0.636, 13.136, 9.25], [7.407, 11.674, 0.154], [5.394, 2.571, 12.013], [7.616, 2.843, 9.106], [12.605, 8.023, 5.895], [1.838, 5.201, 12.733], [4.69, 8.903, 7.04], [10.106, 14.464, 14.809], [9.866, 14.72, 9.111]], "Te": [[13.71, 11.904, 0.632], [4.021, 14.036, 10.318], [0.924, 9.386, 13.27], [4.576, 3.274, 3.684], [13.176, 0.112, 2.986], [12.964, 4.616, 11.147], [8.112, 8.364, 11.571], [1.263, 0.911, 5.72], [13.494, 10.492, 9.604], [2.546, 6.283, 5.075], [4.088, 2.91, 7.696], [12.85, 13.023, 6.127], [1.258, 1.402, 11.899], [5.31, 8.398, 13.813], [7.282, 14.319, 12.346], [9.681, 13.541, 3.292], [1.211, 7.135, 9.283], [1.215, 12.209, 3.504], [3.971, 12.109, 14.37], [6.06, 0.202, 1.222], [3.873, 12.56, 6.796], [7.197, 5.045, 14.253], [0.559, 9.906, 6.708], [5.379, 6.229, 10.44], [0.775, 13.665, 0.017], [0.484, 8.61, 2.685], [3.914, 10.29, 10.427], [8.879, 5.683, 11.938], [5.279, 9.472, 2.771], [2.316, 2.005, 0.285], [13.703, 1.448, 8.979], [13.573, 4.332, 6.576], [7.226, 14.546, 6.161], [13.415, 13.901, 12.094], [9.991, 5.895, 8.882], [9.828, 2.711, 1.696], [10.155, 2.381, 5.621], [11.767, 6.022, 2.74], [7.095, 11.667, 8.961], [9.444, 9.741, 3.244], [4.323, 13.772, 2.817], [10.279, 2.599, 12.326], [7.813, 5.931, 1.768], [10.068, 11.521, 12.004], [13.457, 2.927, 14.704], [3.468, 6.182, 0.904]]}}, "notes_on_the_results": {"why_null": "Values of youngs_modulus_gpa, bulk_modulus_gpa and shear_modulus_gpa that aren't known to be sound are left out."}, "run_times": ["melt and quench on a learned NEP in LAMMPS, and an anneal on PET-MAD-S 1.6, 6 runs (100 atoms): 879 to 1,259 s each on 4 vCPUs (AMD EPYC).", "r²SCAN+rVV10 relaxation in our DFT code, 6 runs (100 atoms): 107 to 297 s each on 8 vCPUs (AMD EPYC, Intel Xeon).", "r²SCAN optical spectrum and HSE06 levels in our DFT code, 6 runs (100 atoms): 133 to 280 s each on 16 vCPUs (AMD EPYC, Intel Xeon)."]}